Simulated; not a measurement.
{"formula": "Rh2ZnSn", "space_group": "P4/mmm", "property": "Mössbauer parameters", "of": {"nucleus": "119Sn"}, "method": {"name": "r²SCAN", "program": "dft", "known_error": "In our tests its isomer shifts missed 27 measured ones by 0.12 mm/s on average, and its splittings were typically a quarter off, and too large for tin(II)."}, "notes": ["The parameters are for atoms at rest. Velocities are for the γ ray of 23.87 keV. The splitting has the sign of eQVzz, for the excited level's tabulated quadrupole moment Q of −132 mb (Stone, IAEA, INDC(NDS)-0833, 2021).", "The isomer shift is against CaSnO₃ or SnO₂, from the density at the nucleus by a straight line that is fitted to the measured shifts of 27 sites. How well it ranks similar crystals hasn't been tested.", "Spin–orbit coupling is left out, which can move the gradients at and beside Sn. In our tests it moved some heavy elements' by next to nothing, and Bi's in Bi₂Se₃ by over half."], "caution": "The crystal's structure or ground state is in some doubt; see the notes after the results.", "structure": {"cell": {"a": 4.268, "c": 3.294}, "sites": [["Rh", "2e", 0, 0.5, 0.5], ["Zn", "1a", 0, 0, 0], ["Sn", "1c", 0.5, 0.5, 0]], "relaxed_in": "r²SCAN", "starting_structure": "a calculated one from the Open Quantum Materials Database"}, "values": {"sites": {"Sn": {"isomer_shift_mm_per_s": 1.29, "quadrupole_splitting_mm_per_s": -0.04, "Vzz_1e21_V_per_m2": 0.47, "asymmetry": 0, "Vzz_axis": "along c"}}}, "ground_state": {"method": "r²SCAN", "program": "dft", "energy_above_hull_meV_per_atom": 45, "magnetic_order": "none"}, "notes_on_the_results": {"notes": ["By Löwdin's projections, Sn's valence shell holds 1.31 s and 2.84 p electrons, of which the p orbital along the axis of Vzz holds 0.87 electrons, and the two across it 0.99 each on average. These counts move charge from anions to cations, so they compare only between sites with like neighbours, and to about 0.03 electron. In our tests an imbalance of under 0.2 electron followed the gradient poorly. In a few test crystals an s electron was worth about +3.6 mm/s of shift, and a p electron −0.4.", "The remaining notes are on the crystal's structure and ground state.", "Another structure of this formula, one from the Materials Project in space group Fm-3m, lies 35 meV per atom below the crystal."]}, "run_times": {"this_property": ["r²SCAN single point with electric field gradients (4 atoms, 16,224 k-points): 25 s on 16 vCPUs (Intel Xeon).", "r²SCAN single point with electric field gradients (4 atoms, 6,400 k-points): 17 s on 4 vCPUs (AMD EPYC).", "r²SCAN single point (4 atoms, 3,388 k-points): 42 s on 4 vCPUs (Intel Xeon).", "Together these used 11 vCPU-minutes."]}}